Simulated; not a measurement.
{"formula": "Ba2AuAs", "space_group": "R3m", "property": "spin–orbit splittings at the band edges", "method": {"name": "r²SCAN with spin–orbit coupling", "program": "dft", "known_error": "In our tests on 11 semiconductors with no atom heavier than tellurium, r²SCAN's split-off energies were typically 5% under the measured ones (in Carrier and Wei, arXiv:cond-mat/0403409), while its gaps are usually too narrow, and its spin splittings have had only one test against measurement (Sakano et al., arXiv:1205.3005)."}, "notes": ["The bands, and so the gap, were made self-consistent with spin–orbit coupling, with no atom moved.", "Coordinates of k are in the reciprocal axes of the conventional cell."], "caution": "The crystal's structure or ground state is in some doubt; see the notes after the results.", "values": {"r²SCAN_gap_without_the_coupling_eV": 0.84, "r²SCAN_gap_with_the_coupling_eV": 0.77, "valence_top_at": "near k = (0.47, 0.04, 0.47)", "conduction_bottom_at": "near k = (0, 0.5, 0.87)", "valence_spin_splitting_meV": 32, "valence_spin_splitting_coefficient_α_eV_Å": 0.28, "conduction_spin_splitting_meV": 31, "conduction_spin_splitting_coefficient_α_eV_Å": 0.49}, "structure": {"cell": {"a": 4.675, "c": 23.575}, "sites": [["Ba", "3a", 0, 0, 0], ["Ba", "3a", 0, 0, 0.1843], ["Au", "3a", 0, 0, 0.4267], ["As", "3a", 0, 0, 0.5915]], "relaxed_in": "r²SCAN+rVV10", "starting_structure": "a calculated one from the Alexandria database"}, "ground_state": {"method": "r²SCAN+rVV10", "program": "dft", "energy_above_hull_meV_per_atom": 122, "magnetic_order": "none"}, "notes_on_the_results": {"notes": ["Without the coupling, neither edge is a threefold level that lies clear of the other bands, so no split-off energy is given.", "Spins at the valence edge: the band's two branches lie 32 meV apart. The edge lies 0.058 Å⁻¹ from the zone-boundary point k = (0.5, 0, 0.5), where time reversal makes them meet, and 7.5 meV higher than the band there. Near that point they part by 2αk, with a linear coefficient α of 0.28 eV Å along [0 1 0], 0.06 along [2 1 3], and next to nothing at right angles to both. The spins keep mostly to one axis, roughly along [2 1 0]. Their component along it makes up 99% of their squared length, with each direction of k weighted by its splitting squared. The points that are equivalent to it, or nearly, have other axes, and over them all the share is 39%. Rashba's pattern makes up 45% of the spins' squared length, with the same weights.", "Spins at the conduction edge: the band's two branches lie 31 meV apart. The edge lies 0.033 Å⁻¹ from the zone-boundary point k = (0, 0.5, 1), where time reversal makes them meet, and 7.4 meV lower than the band there. Near that point they part by 2αk, with a linear coefficient α of 0.49 eV Å roughly along [1 2 −1], 0.21 along [1 0 0], and next to nothing at right angles to both. The spins mix Rashba's pattern with Dresselhaus's. Their component along any one axis makes up at most 84% of their squared length, with each direction of k weighted by its splitting squared. The points that are equivalent to it, or nearly, have other axes, and over them all the share is 42%. Rashba's pattern makes up 85% of the spins' squared length, with the same weights.", "The remaining notes are on the crystal's structure and ground state.", "Another structure of this formula, one from the Materials Project in space group Fm-3m, lies 106 meV per atom below the crystal.", "At its size, the gap in r²SCAN+rVV10 is typically 20 to 40% too narrow, by our tests, and can be under half the real one."]}, "run_times": {"this_property": ["r²SCAN single point, 2 runs (4 atoms): 5 s (64 k-points) and 8 s (256 k-points) on 4 vCPUs (AMD EPYC).", "r²SCAN single point with band energies, 2 runs (4 atoms, 196 k-points): 8 s (bands at 19 k-points) and 16 s (bands at 98 k-points) on 4 vCPUs (AMD EPYC).", "r²SCAN+SOC single point with band energies (4 atoms, 108 k-points, with a search for the band edges over many further k-points): 12 s on 16 vCPUs (Intel Xeon).", "Together these used 5.7 vCPU-minutes."]}}